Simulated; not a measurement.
{"formula": "ZrTaFe", "space_group": "Imma", "property": "electric field gradients and quadrupole couplings", "method": {"name": "r²SCAN", "program": "dft", "known_error": "In our tests on 74 crystals, none a known magnet or with a U, 83 quadrupole couplings lay typically 10% from the measured ones, but small ones can be far off, and in four salts with nearly degenerate d orbitals Fe's Mössbauer splittings were mostly 1.6 to 3 times too large."}, "notes": ["The gradients are for atoms at rest. Vzz is the tensor's principal value of largest size. A coupling is the size of eQVzz/h, for the isotope's tabulated quadrupole moment Q (Stone, IAEA, INDC(NDS)-0833, 2021).", "Spin–orbit coupling is left out, which can move the gradients at and beside Ta. In our tests it moved some heavy elements' by next to nothing, and Bi's in Bi₂Se₃ by over half.", "The gradients are those of the magnetic state, whose order, uneven filling of the orbitals or slight distortion can give a site a gradient or an asymmetry that the structure's symmetry forbids. Where it makes a site's atoms differ, the largest is given. An NQR line leaves out the hyperfine field of that order, which would split it.", "The remaining notes are on the crystal's structure and ground state.", "r²SCAN puts the magnetic metals Cr, Fe and Co too low in energy beside many of their compounds, so one that has been made can seem unstable, most of all where that element is among its competing phases.", "r²SCAN can give a metal moments that are too large, or that the real one lacks, and can choose the wrong order."], "caution": "Some of these results are doubtful; see the notes after them.", "structure": {"cell": {"a": 5.249, "b": 5.444, "c": 7.309}, "sites": [["Zr", "4e", 0, 0.25, 0.6203], ["Ta", "4a", 0, 0, 0], ["Fe", "4c", 0.25, 0.25, 0.25]], "relaxed_in": "r²SCAN", "starting_structure": "a calculated one from the Open Quantum Materials Database"}, "values": {"sites": {"Zr": {"Vzz_1e21_V_per_m2": 4.05, "asymmetry": 0.2, "isotope": "91Zr", "quadrupole_coupling_size_MHz": 17.2, "highest_NQR_line_MHz": 5.13}, "Ta": {"Vzz_1e21_V_per_m2": 9.16, "asymmetry": 0.18, "Vzz_axis": "at 78° to its shortest bond (to Fe)", "isotope": "181Ta", "quadrupole_coupling_size_MHz": 702, "highest_NQR_line_MHz": 150}, "Fe": {"Vzz_1e21_V_per_m2": -1.92, "asymmetry": 0.17}}}, "ground_state": {"method": "r²SCAN", "program": "dft", "energy_above_hull_meV_per_atom": 44, "magnetic_order": "antiferromagnetic"}, "notes_on_the_results": {"notes": ["By Löwdin's projections, Ta's d orbitals hold 4.28 electrons, and dxy + dx²−y² − (dxz + dyz)/2 − dz² is −0.13, with z along the axis of Vzz. These counts move charge from anions to cations, so they compare only between sites with like neighbours, and to about 0.03 electron. A positive imbalance makes Vzz more positive, but uneven p orbitals, which aren't counted, often outweigh it.", "At Zr and Fe, a coarser mesh of k-points may change the gradient by up to a quarter, or by 0.04 × 10²¹ V/m² where it is small."]}, "run_times": {"this_property": ["r²SCAN single point with electric field gradients, 2 runs (12 atoms, spin-polarised): 29 s (420 k-points) and 41 s (864 k-points) on 16 vCPUs (AMD EPYC).", "r²SCAN single point (12 atoms, 420 k-points, spin-polarised): 30 s on 16 vCPUs (AMD EPYC).", "Together these used 27 vCPU-minutes."]}}